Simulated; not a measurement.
{"formula": "ScAg3Zn4", "space_group": "P4/mmm", "property": "Bader charges", "method": {"name": "r²SCAN, with Bader's analysis of the density", "program": "our DFT code", "known_error": "In our tests on over 100 crystals, our DFT code's and VASP's mean charges of an element differed by 0.01 e in the median, and by about 0.3 e at most, in perchlorates, where our DFT code's match a calculation with all the electrons."}, "notes": ["Sites are numbered by element in the order of the structure's list, and are given only where an element's atoms differ by 0.05 e or more.", "A Bader charge is not an oxidation state: in a salt it's usually smaller, and in an alloy it also counts how the atoms share the space.", "Our own script averages the atoms' charges, and gives any maximum of the density on a bond between two like atoms of a non-metal or metalloid to those atoms.", "Electrons between the atoms, as in an electride, count as an atom's unless the density has a maximum there."], "structure": {"cell": {"a": 4.471, "c": 6.48}, "sites": [["Sc", "1a", 0, 0, 0], ["Ag", "1b", 0, 0, 0.5], ["Ag", "1c", 0.5, 0.5, 0], ["Ag", "1d", 0.5, 0.5, 0.5], ["Zn", "4i", 0, 0.5, 0.2627]], "relaxed_in": "r²SCAN", "starting_structure": "a calculated one from the Alexandria database"}, "values": {"mean_charges_e": {"Sc": 1.47, "Ag": -0.43, "Zn": -0.04}, "charges_of_unlike_sites_e": {"Ag1": -0.56, "Ag2": -0.57, "Ag3": -0.18}, "mean_basin_volumes_Å3": {"Sc": 11.6, "Ag": 18.9, "Zn": 15.3}}, "ground_state": {"method": "r²SCAN", "program": "our DFT code", "energy_above_hull_meV_per_atom": 80, "magnetic_order": "none"}, "notes_on_the_results": {"notes": ["The remaining notes are on the crystal's structure and ground state.", "The crystal's relaxation began in space group Pmma with 16 atoms in the primitive cell, and ended within 0.03 Å of the higher symmetry of space group P4/mmm."]}, "run_times": {"this_property": ["Our DFT code, r²SCAN single point with Bader charges (8 atoms, 640 k-points): 35 s on 4 vCPUs (Intel Xeon)."]}}